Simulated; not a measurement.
{"compound": "Y2(C2H12B2N)6", "formula": "C12H72B12N6Y2", "g_per_mol": 608.3, "ligands_with_charges_guessed_from_their_bond_lengths": {"C2H12B2N": "[BH3-][N+]([BH3-])(C)C, bound 4 by 2 B and 4 H, 2 by 2 B and 4 H to 2 metal atoms"}, "crystal": "The start is a measured structure (at 193 K, Scott R. Daly et al., 2012, doi:10.1021/ic201852j; COD 4329591). As it's used here, it's in Pna2_1 and is made of molecules, with 4 C12H72B12N6Y2 in a primitive cell.", "method": "Plane-wave PAW DFT in VASP 6.6.1, at 520 eV, without spin–orbit coupling. rev-vdW-DF2 relaxed the crystal, with its cell and in its starting symmetry unless a mode at Γ proved clearly unstable, and the free molecule. r²SCAN-D4, r²SCAN+rVV10 and, in all but the dearest crystals, PBE0-D4 are single points on those structures. The compound is taken to stay this crystal and to evaporate whole: melting, other crystal forms, the loss of a ligand and decomposition weren't calculated, so a value doesn't show that it can be sublimed. Each molecule is in a cube that keeps it over 9 Å from its images, with a dipole correction. The crystal's k-mesh is 2×2×1 for its energies, in a primitive cell of 9.3×13.9×28.1 Å, and repeats over at least 10.5 Å for its relaxation. PBE0's exact exchange is cut off at 7 Å in both phases. No other size of molecule was tried in the vapour. Its vibrations weren't calculated, so it has no vapour pressure, and the crystal's stability is untested.", "known_errors": ["In a check against measurements, rev-vdW-DF2 met our marks for enthalpies and temperatures, but missed our mark for changes between like compounds. They're mostly halides, carbonyls, cyclopentadienyls and β-diketonates, with no amide or alkoxide. Some vibrations, single points and gases' shapes were redone after its first scores.", "On 69 measured crystals the enthalpy's mean error was 13% in rev-vdW-DF2, 13% in r²SCAN-D4, 19% in r²SCAN+rVV10 and 11% in PBE0-D4, with biases of +8%, +3%, +17% and +3%. Part of that is the measurements', as two of one compound differ by 13% on average, in the 39 that have several. In rev-vdW-DF2 the change between 92 like pairs was off by 14 kJ/mol (81% of its mean size), with the right sign in 40 of the 53 changes of 10 kJ/mol or more.", "On 29, the kelvins at which a measured pressure is reached were off by 8%, 12%, 8% and 12%, in that order of methods, and the pressures by a mean 1.0, 1.6, 1.0 and 1.7 powers of ten. For the 16 metal-organics, hypothetical packings included, log10 of the calculated pressure over the measured one averaged +1.2, +1.9, +0.1 and +2.4, and 9 M(acac)3's entropies of sublimation were 12 to 20% too high, which r²SCAN+rVV10's high enthalpies offset.", "Hypothetical packings were off by 24% in 25 enthalpies and 15% in 6 temperatures, in rev-vdW-DF2. The worst temperature, ZrBr4's, was off by -44%.", "A second DFT program, our DFT code, repeated 44 early crystals' static energies on the same structures. It differed by a mean 1.5% in r²SCAN+rVV10, but was always lower in rev-vdW-DF2: by 4 to 7% for compounds with carbon, and by up to 18% for halides.", "In small crystals, 680 eV (six tested) or finer grids (five) moved the static energies by 0.6% at most. Another 3 Å on the least vacuum and the mesh's least repeat (eleven) moved them by up to 0.3%, or 2% in SbI3. A larger cell for the vibrations moved six crystals' entropies by up to 1.6%, and their lowest optical modes by up to 7%, but in 39 whose first cell had forces of over 0.04 eV/Å it moved the entropy by up to 6%, and in 17 of those a low mode by 10 to 58%. ", "For a random 30 early molecules of over 35 atoms, a longer search of the gas's shapes, from another seed, gained at most 0.6 kJ/mol (0.3% of the static energy). "], "spin": {"net_unpaired_electrons": "0", "about": "No other spin of the crystal's own molecule was calculated. The monomer's spin was chosen separately."}, "sublimation": [{"change": "Y2(C2H12B2N)6, crystal → Y2(C2H12B2N)6, gas", "static_energy_kJ_per_mol": {"rev-vdW-DF2": 205.1, "r²SCAN-D4": 165.2, "r²SCAN+rVV10": 192.3, "PBE0-D4": 163.6, "range": "41.5 kJ/mol, 23% of their mean size"}, "enthalpy_at_298_K_kJ_per_mol_guessed_as_2RT_less": {"rev-vdW-DF2": 200.1, "r²SCAN-D4": 160.3, "r²SCAN+rVV10": 187.4, "PBE0-D4": 158.6, "range": "41.5 kJ/mol, 23% of their mean size"}}, {"change": "1/2 Y2(C2H12B2N)6, crystal → YB6C6H36N3 (the monomer), gas", "static_energy_kJ_per_mol": {"rev-vdW-DF2": 122.9, "r²SCAN-D4": 101.3, "r²SCAN+rVV10": 116.5, "PBE0-D4": 101.1, "range": "21.8 kJ/mol, 20% of their mean size"}, "enthalpy_at_298_K_kJ_per_mol_guessed_as_2RT_less": {"rev-vdW-DF2": 118.0, "r²SCAN-D4": 96.3, "r²SCAN+rVV10": 111.5, "PBE0-D4": 96.2, "range": "21.8 kJ/mol, 21% of their mean size"}}], "parts_of_the_first_static_energy_kJ_per_mol": {"parting_the_rigid_molecules_in_rev-vdW-DF2": 216.3, "their_relaxing_in_the_gas_in_rev-vdW-DF2": -11.2, "the_D4_term_of_r²SCAN-D4": 110.5, "the_D4_term_of_PBE0-D4": 168.2}, "in_rev-vdW-DF2": {"mean_bonds_Å": {"measured": {"Y–B": 2.745}, "relaxed_crystal": {"Y–B": 2.725}, "gas": {"Y–B": 2.853}}, "crystal": {"density_g_per_cm3": 1.118, "short_contacts_between_molecules_Å": {"C···H": 2.66, "H···H": 2.13, "B···H": 2.95}, "space_group": "Pna2_1", "hall_symbol": "P 2c -2n", "cell_Å_and_degrees": [28.114, 13.873, 9.265, 90.0, 90.0, 90.0], "fractional_sites": "Y 0.7737 0.2648 0.0456; Y 0.5613 0.2591 0.0922; N 0.8137 0.1391 0.3246; N 0.8510 0.3743 0.8351; N 0.4968 0.1406 0.3316; N 0.5140 0.3892 0.8286; N 0.6717 0.3952 0.2915; N 0.6638 0.1357 0.8383; C 0.7870 0.1230 0.4612; C 0.8607 0.0905 0.3357; C 0.8445 0.4111 0.6858; C 0.9001 0.3963 0.8841; C 0.5164 0.1172 0.4766; C 0.4479 0.1008 0.3215; C 0.4653 0.4313 0.8301; C 0.5379 0.4156 0.6907; C 0.6664 0.5023 0.2955; C 0.6984 0.3646 0.4228; C 0.6695 0.0288 0.8321; C 0.6379 0.1675 0.7062; B 0.7846 0.0973 0.1928; B 0.8211 0.2506 0.2998; B 0.8142 0.4253 0.9385; B 0.8427 0.2614 0.8389; B 0.5296 0.0942 0.2120; B 0.4958 0.2540 0.3101; B 0.5109 0.2759 0.8429; B 0.5437 0.4287 0.9601; B 0.6985 0.3658 0.1497; B 0.7156 0.1812 0.8358; B 0.6201 0.3487 0.2981; B 0.6357 0.1639 0.9782; H 0.7824 0.0453 0.4798; H 0.7518 0.1568 0.4521; H 0.8065 0.1560 0.5518; H 0.8810 0.1209 0.4266; H 0.8809 0.1028 0.2355; H 0.8556 0.0127 0.3523; H 0.8503 0.4895 0.6837; H 0.8079 0.3952 0.6504; H 0.8697 0.3747 0.6130; H 0.9054 0.4748 0.8859; H 0.9261 0.3628 0.8108; H 0.9051 0.3665 0.9930; H 0.4938 0.1491 0.5608; H 0.5524 0.1477 0.4850; H 0.5178 0.0385 0.4909; H 0.4491 0.0220 0.3378; H 0.4333 0.1169 0.2142; H 0.4251 0.1345 0.4038; H 0.4675 0.5104 0.8262; H 0.4472 0.4091 0.9300; H 0.4450 0.4044 0.7368; H 0.5177 0.3867 0.5988; H 0.5740 0.3847 0.6900; H 0.5403 0.4946 0.6822; H 0.6468 0.5234 0.3934; H 0.6466 0.5257 0.1996; H 0.7017 0.5366 0.2959; H 0.7343 0.3963 0.4218; H 0.7012 0.2856 0.4236; H 0.6793 0.3888 0.5200; H 0.6344 0.9940 0.8250; H 0.6877 0.0044 0.9305; H 0.6908 0.0094 0.7369; H 0.6572 0.1432 0.6095; H 0.6354 0.2466 0.7059; H 0.6017 0.1369 0.7063; H 0.7783 0.0109 0.2002; H 0.8427 0.2892 0.3974; H 0.8181 0.5125 0.9380; H 0.8683 0.2186 0.7548; H 0.5290 0.0070 0.2150; H 0.4705 0.2941 0.3976; H 0.4884 0.2393 0.7459; H 0.5475 0.5156 0.9603; H 0.6773 0.3935 0.0434; H 0.7335 0.1663 0.7189; H 0.6025 0.3655 0.4153; H 0.6563 0.1375 0.0862; H 0.8072 0.1164 0.0804; H 0.7457 0.1399 0.1887; H 0.7812 0.2881 0.2889; H 0.8431 0.2611 0.1850; H 0.8217 0.3950 0.0629; H 0.7734 0.4017 0.9004; H 0.8005 0.2462 0.8085; H 0.8509 0.2334 0.9633; H 0.5707 0.1238 0.2329; H 0.5156 0.1222 0.0912; H 0.4819 0.2709 0.1858; H 0.5371 0.2832 0.3254; H 0.4914 0.2573 0.9596; H 0.5521 0.2439 0.8437; H 0.5234 0.4027 0.0733; H 0.5837 0.3904 0.9550; H 0.7396 0.4006 0.1507; H 0.7018 0.2765 0.1484; H 0.7392 0.1393 0.9304; H 0.7138 0.2690 0.8619; H 0.6224 0.2605 0.2761; H 0.5958 0.3875 0.2024; H 0.5950 0.1277 0.9741; H 0.6315 0.2532 0.9789"}, "gas": {"Y2(C2H12B2N)6": {"search": "The learned potential OrbMol-v2 relaxed 24 shaken starts, with any groups turned, and no other isomer tried. DFT relaxed the shape that it has in the crystal's start, and the potential's lowest. They ended within 0.3 kJ/mol. It was then relaxed again from the form that DFT gave the same ligands on another metal, which lowered it by 4.3 kJ/mol.", "ligand_atoms_at_bonding_distance": "Y has 6 B and 13 H (×2)", "dipole_D": 0.0, "structure_Å": "Y 0.100 -1.421 2.257; Y -0.100 1.421 -2.257; N 2.889 -3.263 2.277; N -2.707 -2.760 3.461; N 2.707 2.760 -3.461; N -2.889 3.263 -2.277; N -0.462 -1.943 -2.378; N 0.462 1.943 2.378; C 4.196 -2.995 1.624; C 2.965 -4.554 3.009; C -3.714 -1.939 4.181; C -3.180 -4.167 3.401; C 3.714 1.939 -4.181; C 3.180 4.167 -3.401; C -2.965 4.554 -3.009; C -4.196 2.995 -1.624; C -1.805 -2.549 -2.577; C 0.549 -3.025 -2.262; C 1.805 2.549 2.577; C -0.549 3.025 2.262; B 2.550 -2.082 3.278; B 1.753 -3.320 1.178; B -2.496 -2.210 1.992; B -1.311 -2.704 4.215; B 2.496 2.210 -1.992; B 1.311 2.704 -4.215; B -1.753 3.320 -1.178; B -2.550 2.082 -3.278; B -0.450 -1.038 -1.096; B 0.086 0.995 3.600; B -0.086 -0.995 -3.600; B 0.450 1.038 1.096; H 4.985 -2.928 2.388; H 4.134 -2.042 1.083; H 4.428 -3.802 0.912; H 3.183 -5.369 2.302; H 2.001 -4.743 3.498; H 3.754 -4.499 3.774; H -3.845 -2.326 5.203; H -4.673 -1.969 3.642; H -3.358 -0.902 4.232; H -4.139 -4.214 2.864; H -3.297 -4.561 4.422; H -2.434 -4.769 2.865; H 3.845 2.326 -5.203; H 3.358 0.902 -4.232; H 4.673 1.969 -3.642; H 2.434 4.769 -2.865; H 3.297 4.561 -4.422; H 4.139 4.214 -2.864; H -2.001 4.743 -3.498; H -3.183 5.369 -2.302; H -3.754 4.499 -3.774; H -4.985 2.928 -2.388; H -4.428 3.802 -0.912; H -4.134 2.042 -1.083; H -1.799 -3.163 -3.490; H -2.547 -1.747 -2.685; H -2.066 -3.172 -1.707; H 0.572 -3.606 -3.196; H 0.303 -3.680 -1.413; H 1.536 -2.576 -2.088; H 2.066 3.172 1.707; H 2.547 1.747 2.685; H 1.799 3.163 3.490; H -1.536 2.576 2.088; H -0.303 3.680 1.413; H -0.572 3.606 3.196; H 3.395 -1.939 4.135; H 1.975 -4.161 0.332; H -3.495 -2.285 1.308; H -1.373 -3.151 5.339; H 3.495 2.285 -1.308; H 1.373 3.151 -5.339; H -1.975 4.161 -0.332; H -3.395 1.939 -4.135; H -1.373 -0.222 -1.183; H 0.027 1.601 4.647; H -0.027 -1.601 -4.647; H 1.373 0.222 1.183; H 1.467 -2.344 3.826; H 2.440 -1.058 2.598; H 1.678 -2.198 0.661; H 0.683 -3.593 1.744; H -1.581 -2.873 1.482; H -2.152 -1.019 2.076; H -0.959 -1.516 4.276; H -0.506 -3.347 3.536; H 2.152 1.019 -2.076; H 1.581 2.873 -1.482; H 0.506 3.347 -3.536; H 0.959 1.516 -4.276; H -0.683 3.593 -1.744; H -1.678 2.198 -0.661; H -1.467 2.344 -3.826; H -2.440 1.058 -2.598; H -0.628 -1.693 -0.072; H 0.641 -0.472 -1.043; H 0.968 0.129 3.694; H -0.997 0.470 3.331; H 0.997 -0.470 -3.331; H -0.968 -0.129 -3.694; H 0.628 1.693 0.072; H -0.641 0.472 1.043"}, "YB6C6H36N3 (the monomer)": {"search": "The learned potential OrbMol-v2 relaxed 40 shaken starts, with its groups turned and its ligands swung about the metal. DFT relaxed the shape that it has in the crystal's start, and the potential's lowest. The first ended lower, by 0.5 kJ/mol. The potential then pulled loose donor atoms onto the metal, and searched again if that helped. DFT relaxed the result, which lowered it by 80.4 kJ/mol.", "net_unpaired_electrons": 0, "ligand_atoms_at_bonding_distance": "Y has 6 B and 12 H", "dipole_D": 0.03, "structure_Å": "Y 0.000 0.000 0.000; N -1.073 1.682 2.614; N -1.471 -2.811 -0.863; N 2.544 1.129 -1.750; C -0.274 2.657 3.400; C -2.436 1.589 3.200; C -2.272 -3.679 0.039; C -1.443 -3.419 -2.220; C 2.995 2.545 -1.803; C 3.428 0.307 -2.617; B -1.169 2.174 1.108; B -0.381 0.255 2.667; B -2.137 -1.372 -0.935; B 0.012 -2.688 -0.312; B 2.625 0.608 -0.254; B 1.050 1.023 -2.274; H -1.703 3.256 1.009; H -1.818 1.334 0.458; H -0.015 2.232 0.670; H 0.734 2.721 2.970; H -0.201 2.318 4.444; H -0.750 3.648 3.357; H -2.370 1.241 4.241; H -3.028 0.873 2.615; H -2.922 2.576 3.161; H -3.302 -3.759 -0.339; H -2.288 -3.232 1.042; H -1.811 -4.677 0.095; H -2.469 -3.503 -2.607; H -0.975 -4.414 -2.171; H -0.855 -2.775 -2.887; H 4.029 2.619 -1.433; H 2.339 3.152 -1.166; H 2.938 2.912 -2.838; H 4.465 0.374 -2.255; H 3.367 0.665 -3.656; H 3.098 -0.739 -2.574; H 0.748 0.344 2.149; H -3.268 -1.407 -1.363; H 0.564 -3.762 -0.225; H 3.749 0.654 0.192; H 0.929 1.423 -3.411; H -0.270 -0.163 3.798; H -1.081 -0.514 2.000; H -1.440 -0.651 -1.672; H -2.134 -0.913 0.212; H -0.027 -2.153 0.811; H 0.631 -1.959 -1.094; H 2.218 -0.569 -0.223; H 1.874 1.320 0.420; H 0.319 1.695 -1.522; H 0.725 -0.166 -2.209"}}}, "doubts": ["Some of these results are doubtful; see the notes after them."], "notes_on_the_results": {"doubts": ["In the gas the longest Y–B is over 15% longer than in the crystal, so the molecule's own bonding changes as it leaves. Its mean bonds are still over the crystal's bonded pairs."]}, "run_times": ["r²SCAN single point on a molecule, to choose its spin, in VASP (104 atoms): 116 s on 32 vCPUs (AMD EPYC).", "rev-vdW-DF2 relaxation of a crystal and its cell in VASP (416 atoms): 5,425 s on 32 vCPUs (AMD EPYC).", "single points on a crystal, up to r²SCAN+rVV10, in VASP (416 atoms): 1,790 s on 32 vCPUs (AMD EPYC).", "single points on a crystal, up to PBE0, in VASP (416 atoms): 17,420 s on 32 vCPUs (AMD EPYC).", "rev-vdW-DF2 single point on a molecule in its crystal's shape, in VASP (104 atoms): 228 s on 32 vCPUs (AMD EPYC).", "a search of a molecule's shapes, with the learned potential OrbMol-v2, 4 runs (52 to 104 atoms): 131 to 363 s each on 8 vCPUs (AMD EPYC, Intel Xeon).", "rev-vdW-DF2 relaxation of a molecule in VASP, 3 runs (104 atoms): 898 to 1,071 s each on 32 vCPUs (AMD EPYC).", "single points on a molecule, up to r²SCAN+rVV10, in VASP (104 atoms): 856 s on 32 vCPUs (AMD EPYC).", "single points on a molecule, up to PBE0, in VASP (104 atoms): 1,766 s on 32 vCPUs (AMD EPYC).", "r²SCAN single point on a molecule, to choose its spin, in VASP (52 atoms): 94 s on 16 vCPUs (AMD EPYC).", "rev-vdW-DF2 relaxation of a molecule in VASP, 3 runs (52 atoms): 551 to 1,402 s each on 16 vCPUs (AMD EPYC, Intel Xeon).", "single points on a molecule, up to r²SCAN+rVV10, in VASP (52 atoms): 532 s on 16 vCPUs (AMD EPYC).", "single points on a molecule, up to PBE0, in VASP (52 atoms): 493 s on 16 vCPUs (AMD EPYC)."]}